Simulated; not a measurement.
{"formula": "Mg6TiO8", "space_group": "Fm-3m", "property": "point defect", "of": {"defect": "Al on Mg's site"}, "method": {"name": "HSE06 supercell at one k-point, with the atoms held where r²SCAN left them after a search in PBEsol, and corrected for its size", "program": "VASP 6.6.1, with our DFT code for the band gap and the permittivities, and pydefect 0.10.1 for the correction", "known_error": "Twenty donors' levels were 0.13 eV from measured ones on average, but the eight deeper than 0.1 eV were 0.3 off and the worst 1.2."}, "notes": ["Charges from +1 to −1 were calculated, in a supercell of 90 atoms whose images lie 10.3 Å apart. There, at one mean-value k-point, away from Γ, VASP relaxed nine defect structures with PBEsol, and then, with r²SCAN, the best at each charge that the defect held. A relaxation stops, often at its first step in the second functional, once it is predicted to gain under 4 meV more in the first or 8 meV in the second, and that gain is counted. One that runs out of steps may have up to 50 meV left. The size correction (after Kumagai and Oba) uses a static permittivity of 11.9.", "The remaining notes are on the crystal's structure and ground state.", "In a wide-gap oxide of Ti, V, Nb, Ta, Mo or W, the gap in r²SCAN is typically 0 to 15% below the measured edge of absorption, by our tests."], "caution": "Some of these results are doubtful; see the notes after them.", "structure": {"cell": {"a": 8.427}, "sites": [["Mg", "24d", 0, 0.25, 0.25], ["Ti", "4a", 0, 0, 0], ["O", "8c", 0.25, 0.25, 0.25], ["O", "24e", 0.2319, 0, 0]], "relaxed_in": "r²SCAN", "starting_structure": "a calculated one, made by putting other elements into a structure from the Materials Project or the Crystallography Open Database and relaxing it with the learned potential PET-OMat"}, "values": {"stable_charges": null, "transition_levels": null}, "ground_state": {"method": "r²SCAN", "program": "our DFT code", "energy_above_hull_meV_per_atom": 32, "magnetic_order": "none"}, "notes_on_the_results": {"notes": ["VASP then ran HSE06 on two of the defect's structures and on the perfect cell, with the atoms held. Those are the states that were stable in r²SCAN or might become so, and the hybrid hasn't tested any other charge. The valence-band top is the perfect cell's highest level, moved by r²SCAN's step from its k-point to the true top, and the gap of 5.5 eV is HSE06's by our DFT code.", "Its levels in HSE06 aren't settled, since not every run finished soundly.", "Counting from the valence-band top, the study from r²SCAN's energies, in the same gap, has (+1/0) at 4.66 eV.", "These further numbers aren't settled. HSE06 has only a state at a charge of +1, and so no level."]}, "run_times": {"this_property": ["Our DFT code, r²SCAN single point (15 atoms, 4×4×4 k-mesh): 7 s on 4 vCPUs (AMD EPYC).", "Our DFT code, HSE06 single point with band energies (15 atoms, 4×4×4 k-mesh, bands at 1 k-point): 16 s on 16 vCPUs (AMD EPYC).", "Our DFT code, r²SCAN single point with band energies (15 atoms, 5×5×5 k-mesh, bands at 4 k-points): 6 s on 4 vCPUs (AMD EPYC).", "Our DFT code, r²SCAN DFPT Γ-point phonons, permittivity and Born charges with their ground state (15 atoms, 4×4×4 k-mesh, further k-points of its own for the field's response): 20 s on 16 vCPUs (AMD EPYC).", "pydefect, finite-size charge corrections, 10 runs: 2 to 3 s each on 4 vCPUs, summing to 23 s.", "Its runs, timed or not, include those on the perfect crystal, and the semilocal search for the defect's structures."]}}